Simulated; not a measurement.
{"fragment": "SiFN(CH3)2", "formula": "SiC2H6NF", "face": "CoSi(100)", "about": "Part of a network of reactions for the thermal atomic layer deposition of CoSi on itself. The slab was cut from the crystal at rev-vdW-DF2's lattice (a = 4.419 Å), and is 7.5 Å thick, with its lowest 50% of atoms held and Co and Si outermost. In rev-vdW-DF2 it had the lowest surface energy, by only 1 to 3%, of 29 endings of 6 low-index faces that aren't polar, each in its smallest cell, at chemical potentials midway between those of the film's equilibria with its two neighbouring solids. In rev-vdW-DF2's tests of this slab with Cl, CO and an adatom, a finer k-mesh than the energies' moved an energy of adsorption by up to 0.008 eV (0.5%), a wider cell (where the site was the same) by 0.005 eV (0.3%), and more held layers by 0.01 eV (0.7%), where the percentages are of those energies' mean size. The clean slab has no moment in rev-vdW-DF2, but r²SCAN+rVV10 has a magnetic state that is 20 meV an atom lower, which isn't used.", "method": "Plane-wave PAW DFT. rev-vdW-DF2 made the structures and vibrations, from starts that learned potentials proposed, and r²SCAN+rVV10, optB88-vdW and RPBE are single points on those structures. optB88-vdW is close kin to rev-vdW-DF2, so their agreement shows little, and RPBE has no dispersion, so it binds large fragments too weakly. A star marks what is adsorbed. Each fragment is alone in its cell on a clean face, where a film that grows is crowded and rough. Energies are electronic, with no zero-point energy unless they say so. The slab is Co48Si48, with its lowest 48 atoms held, in a cell of 1.17 nm² by 25 Å, with a dipole correction. Its k-mesh is 2×2 shifted for structures and 3×3 for energies, which are extrapolated from a Gaussian smearing of 0.2 eV. Each energy had a search for lower electronic states. rev-vdW-DF2's also tested for a magnet, and the other methods have spin only where it found one. Free molecules and solids were relaxed in rev-vdW-DF2 too, in cells and meshes of their own, and each method has one cutoff for them and the slab. Atoms count as bonded within 1.22 times the sum of their covalent radii plus 0.1 Å, and hollows of different stacking aren't told apart. Wavenumbers are with the slab held still, so by the reduced mass the stretch of a bond to one of its atoms is too low, by up to about half where that atom is much the lighter.", "search": "The learned potential PET-MAD relaxed 112 starts, which were made by docking it at random sites. It then tried 96 changes to the lowest. Another learned potential relaxed 144 more starts. DFT relaxed 5 of the proposed structures.", "known_errors": ["Against 9 binding energies of H, O and small molecules on Ru, Rh and Ir, derived from measurements, the mean absolute error was 0.33 eV (29% of the mean size) in rev-vdW-DF2, 0.49 (43%) in r²SCAN+rVV10, 0.33 (29%) in optB88-vdW and 0.29 (25%) in RPBE. In rev-vdW-DF2, all of them were too strong. RPBE's error is mostly that of NH₃ and two alkanes, which it binds too weakly or not at all. In rev-vdW-DF2, 7 differences between them of over 0.2 eV (0.61 on average) were 25% off, and 100% had the right sign. So rev-vdW-DF2 missed our pass mark (0.2 eV and 25%, with differences under 50% off and 85% right in sign). Trends between faces are barely tested. No measured case had a halogen, a precursor or a large ligand, or was on Mo or a compound.", "A random 75 early fragments were searched again, about three times as hard and from another seed. In rev-vdW-DF2 that found a state over 0.1 eV lower (3% of a mean formation energy) in 6 of them, by at most 0.8 eV. The larger ones among them had had about 50 to 65 starts on PET-MAD, where later ones have 112."], "formation_energy_eV": {"reaction": "2 CH4(g) + NH3(g) + SiH4(g) + HF(g) → SiFN(CH3)2* + 5 H2(g)", "rev-vdW-DF2": -1.12, "r²SCAN+rVV10": -1.19, "optB88-vdW": -1.08, "RPBE": 0.61, "range": "1.80 eV, 180% of their mean size (0.11 eV without RPBE)", "signs": "differ, but only by RPBE's"}, "in_rev-vdW-DF2": {"bonded": "N to 1 Si; Si to 2 Co and 2 Si", "bonds_to_the_slab_Å": {"N5–Si(s)": [1.97], "Si10–Co(s)": [2.15, 2.34], "Si10–Si(s)": [2.47, 2.82]}, "own_bonds_Å": {"C1–N5": 1.48, "N5–C6": 1.48, "N5–Si10": 1.89, "Si10–F11": 1.62}, "bader_charge_e": -0.05, "bader_charges_e": {"C1": 0.28, "N5": -1.48, "C6": 0.28, "Si10": 1.58, "F11": -0.87}, "work_function_eV": {"clean": 4.79, "with_it": 4.22}, "d_band_centre_of_the_bonded_atoms_when_clean_eV": -1.2, "largest_move_of_a_slab_atom_Å": 0.18, "wavenumbers_cm-1": "89 100 101 156 169 207 230 236 271 317 339 386 469 525 826 876 1000 1069 1098 1140 1196 1364 1390 1405 1431 1436 1450 2773 2929 2952 2999 3004 3029", "poses_and_their_eV_above_it_on_the_structures_mesh": [["N to 1 Si; Si to 2 Co and 2 Si", 0.0], ["N to 1 Co; Si to 3 Co and 1 Si", 0.11], ["Si to 1 Co and 1 Si", 0.12], ["N to 1 Co; Si to 2 Co and 2 Si", 0.27], ["N to 1 Co; Si to 2 Co and 2 Si", 0.36]], "structure_Å": "C1 0.00 0.00 2.80; H2 0.63 -0.80 2.39; H3 -1.05 -0.32 2.78; H4 0.30 0.21 3.83; N5 0.16 1.22 1.97; C6 -0.64 2.33 2.54; H7 -0.28 2.57 3.56; H8 -0.51 3.25 1.93; H9 -1.70 2.05 2.58; Si10 1.93 1.61 1.40; F11 2.56 2.31 2.72; Si(s) -0.03 1.02 0.02; Co(s) 1.61 2.58 -0.70; Si(s) 3.83 1.68 -0.67; Co(s) 2.34 0.09 -0.07"}, "run_times": ["a search for a fragment's poses with the learned potential PET-MAD (107 atoms): 1,060 s on 16 vCPUs (AMD EPYC).", "relaxations with a learned potential, and not DFT (107 atoms): 33 s on one shared H100.", "rev-vdW-DF2 relaxation of a slab, 6 runs (96 to 107 atoms): 26 to 730 s each on 16 vCPUs (AMD EPYC, Intel Xeon).", "rev-vdW-DF2 single point on a slab, with a search for lower electronic states, 3 runs (96 to 107 atoms): 18 to 494 s each on 16 vCPUs (AMD EPYC).", "r²SCAN+rVV10 single point on a slab, with a search for lower electronic states, 2 runs (96 to 107 atoms): 173 to 364 s each on 16 vCPUs (AMD EPYC, Intel Xeon).", "optB88-vdW single point on a slab, with a search for lower electronic states, 2 runs (96 to 107 atoms): 42 to 69 s each on 16 vCPUs (AMD EPYC).", "RPBE single point on a slab, with a search for lower electronic states, 2 runs (96 to 107 atoms): 36 to 51 s each on 16 vCPUs (AMD EPYC).", "rev-vdW-DF2 force constants of an adsorbate by finite differences in the DFT code, 2 runs (107 atoms): 580 to 1,952 s each on 16 vCPUs (AMD EPYC, Intel Xeon)."]}